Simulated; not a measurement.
{"subject": "Diffusion of Ru along the Σ5 (001) twist boundary of Cu (fcc)", "series": ["Solutes and the host's own atoms diffusing along the Σ5 (001) twist boundary of Cu (fcc), in which the moving element changes", "Diffusion of Ru along grain boundaries of Cu (fcc), in which the boundary changes", "Diffusion of Ru along the Σ5 (001) twist boundary of metals, in which the host changes"], "method": "Plane-wave PAW r²SCAN, at a cutoff of 450 eV, with no spin–orbit coupling, zero-point energy, tunnelling or entropy. The periodic cell has 150 sites and one defect, 8.0 Å from its images. Its size is fixed, as are the atoms at its second boundary, 14.6 Å away on one side and 12.8 Å on the other side. The perfect crystal's cell has 108 sites, and meshes that are about as dense. A learned potential proposed the defect's forms and the hops between them, some of several atoms at once, within about 4.5 Å of the boundary. An optimiser of ours then relaxed on r²SCAN's forces the forms that might be lowest, and the forms and saddles of the lowest routes, aiming at 0.03 eV/Å, on 6 k-points and with a Gaussian smearing of 0.25 eV. It passed by those of the host's hops that the potential, corrected by the case's DFT results, put about 0.3 eV or more under their route's top. Hops in which atoms pass from site to site in a ring round the cell were left out. Each relaxed hop was traced from end to end, in steps that move no atom by more than about 1 Å, so a short one may have no points but its ends and its top. No frequencies were calculated. Each energy is a single point on 33 k-points, with a search for lower electronic states, extrapolated from a smearing of 0.15 eV. There the program solves a few k-points and interpolates to the rest, and the search's trials take a coarser mesh. The other methods are such single points on r²SCAN's deciding structures, on 33 k-points, scaled to their own volume of Cu: PBEsol (360 eV, lengths × 0.9964) and RPBE (360 eV, lengths × 1.0269). Lengths, charges and moments are r²SCAN's. A route is a chain of hops that carries Ru on without end, at least partly along the named direction, and its migration barrier is its highest point over that defect's lowest form. A guest and its vacancy or extra atom travel together, within about half the cell's width, so routes on which they part are left out. Each activation energy counts from the lowest state in its own cell, so where the boundary binds the mover it can have a higher one than the crystal and still carry more. An activation energy adds the cost of forming that defect from the lowest state of Ru in the same cell, with the host's atoms taken from or given to the perfect crystal.", "known_errors": "In random cases without a gap, a second search, twice as hard and on another potential, changed the easiest direction's value by 0.03 eV on average (2% of the mean value), and by over 0.1 eV in 4 of 32, and the other direction's by 0.02 eV on average (1% of the mean value), and by over 0.1 eV in 3 of 32. In tests, mostly of metals' grain boundaries, a new search in a cell of about twice the area changed the easiest direction's value by 0.15 eV on average (8% of the mean value), and by over 0.1 eV in 7 of 12, and the other direction's by 0.13 eV on average (6% of the mean value), and by over 0.1 eV in 3 of 11. One ordered boundary or interface at 0 K isn't a real one, which is more disordered and has many routes.", "lab_check": "This sort missed its lab check, of activation energies in metals. Differences between guests in one metal were off by 0.41 eV, or 148% of their measured size. Differences between metals' self-diffusion were off by 0.50 eV, or 54% of their measured size. Most guests' measurements are of the triple product, which includes segregation, and were compared with the route's top over the guest in the perfect crystal. The median of three of our higher-energy boundaries stood for a polycrystal. Each was taken in its easiest direction, though a real polycrystal needs the harder ones too.", "clean_boundary": {"method": "r²SCAN", "crystal": "fcc", "sigma": 5, "disorientation_deg": 36.87, "energy_J_m2": 0.824, "excess_volume_A": 0.3, "work_of_separation_J_m2": 2.66, "roomiest_hole_radius_A": 1.87, "roomiest_hole_radius_in_the_bulk_A": 1.79, "repeat_in_coincidence_cells": 1, "found_by": "A search of 11,328 trials on interatomic potentials, ranked by the learned PET-MAD, varied the grains' slide, the boundary's number of atoms and its repeat, at the crystal's composition. r²SCAN relaxed the lowest candidates, and this is the lowest of those that ended soundly, or the simplest that ties with it. Another form lies within 3% of its energy."}, "doubts": ["Some of these results are doubtful; see the notes after them."], "in_the_perfect_crystal": [{"defect": "Ru on a site", "searched": {"PET-MAD": {"starts": 5, "forms": 1}, "r²SCAN": {"forms": 1}}, "forms": [{"form": "A", "Ru": {"neighbours_A": {"Cu": [2.55, 2.55, 2.55, 2.55, 2.55, 2.56, 2.56, 2.56, 2.56, 2.56, 2.56, 2.56]}, "next_atom_beyond_those_A": 3.58, "Voronoi_volume_A3": 11.8, "from_the_nearest_Cu_site_A": 0.0, "Bader_charge_e": -0.25, "moment_muB": -0.0}, "over_the_lowest_form_eV": {"r²SCAN": 0.0}}], "lowest_form_over_the_lowest_state_of_Ru_here_eV": {"r²SCAN": 0.0, "PBEsol": 0.0, "RPBE": 0.0}}, {"defect": "Ru in place of Cu, with one Cu vacancy", "searched": {"PET-MAD": {"starts": 20, "forms": 6, "paths": 9}, "r²SCAN": {"forms": 6, "paths": 1}}, "forms": [{"form": "A", "Ru": {"neighbours_A": {"Cu": [2.54, 2.55, 2.55, 2.55, 2.55, 2.55, 2.56, 2.56, 2.56, 2.56, 2.56, 2.56]}, "next_atom_beyond_those_A": 3.56, "Voronoi_volume_A3": 11.8, "from_the_nearest_Cu_site_A": 0.02, "Bader_charge_e": -0.25, "moment_muB": -0.0}, "emptiest_Cu_site_before_it_was_emptied": {"neighbours_A": {"Cu": [2.53, 2.53, 2.53, 2.53, 2.53, 2.53, 2.53, 2.53, 2.53, 2.53, 2.53, 2.53]}, "next_atom_beyond_those_A": 3.58, "Voronoi_volume_A3": 11.4}, "nearest_atom_to_that_site_now_A": 2.48, "Ru_to_that_A": 4.36, "over_the_lowest_form_eV": {"r²SCAN": 0.0}}, {"form": "B", "Ru": {"neighbours_A": {"Cu": [2.55, 2.55, 2.55, 2.56, 2.56, 2.56, 2.56, 2.56, 2.56, 2.56, 2.56, 2.56]}, "next_atom_beyond_those_A": 3.57, "Voronoi_volume_A3": 11.8, "from_the_nearest_Cu_site_A": 0.01, "Bader_charge_e": -0.25, "moment_muB": 0.0}, "emptiest_Cu_site_before_it_was_emptied": {"neighbours_A": {"Cu": [2.53, 2.53, 2.53, 2.53, 2.53, 2.53, 2.53, 2.53, 2.53, 2.53, 2.53, 2.53]}, "next_atom_beyond_those_A": 3.58, "Voronoi_volume_A3": 11.4}, "nearest_atom_to_that_site_now_A": 2.49, "Ru_to_that_A": 5.65, "over_the_lowest_form_eV": {"r²SCAN": 0.05}}, {"form": "C", "Ru": {"neighbours_A": {"Cu": [2.55, 2.55, 2.55, 2.55, 2.56, 2.56, 2.56, 2.56, 2.56, 2.56, 2.56, 2.58]}, "next_atom_beyond_those_A": 3.57, "Voronoi_volume_A3": 11.8, "from_the_nearest_Cu_site_A": 0.01, "Bader_charge_e": -0.25, "moment_muB": -0.0}, "emptiest_Cu_site_before_it_was_emptied": {"neighbours_A": {"Cu": [2.53, 2.53, 2.53, 2.53, 2.53, 2.53, 2.53, 2.53, 2.53, 2.53, 2.53, 2.53]}, "next_atom_beyond_those_A": 3.58, "Voronoi_volume_A3": 11.4}, "nearest_atom_to_that_site_now_A": 2.46, "Ru_to_that_A": 5.04, "over_the_lowest_form_eV": {"r²SCAN": 0.1}}, {"form": "D", "Ru": {"neighbours_A": {"Cu": [2.52, 2.52, 2.52, 2.52, 2.55, 2.55, 2.57, 2.57, 2.58, 2.58, 2.58]}, "next_atom_beyond_those_A": 3.49, "Voronoi_volume_A3": 12.7, "from_the_nearest_Cu_site_A": 0.06, "Bader_charge_e": -0.23, "moment_muB": 0.0}, "emptiest_Cu_site_before_it_was_emptied": {"neighbours_A": {"Cu": [2.53, 2.53, 2.53, 2.53, 2.53, 2.53, 2.53, 2.53, 2.53, 2.53, 2.53, 2.53]}, "next_atom_beyond_those_A": 3.58, "Voronoi_volume_A3": 11.4}, "nearest_atom_to_that_site_now_A": 2.46, "Ru_to_that_A": 2.46, "over_the_lowest_form_eV": {"r²SCAN": 0.13}}], "lowest_form_over_the_lowest_state_of_Ru_here_eV": {"r²SCAN": 1.13, "PBEsol": 1.23, "RPBE": 0.98}, "main_hops": [{"hop": 1, "between_forms": ["D", "D"], "atoms_that_move_A": [["Ru", 2.4]], "Ru_at_the_top": {"neighbours_A": {"Cu": [2.41, 2.41, 2.41, 2.41, 2.73, 2.73, 2.73, 2.73]}, "next_atom_beyond_those_A": 3.28, "Voronoi_volume_A3": 14.8, "Bader_charge_e": -0.03, "moment_muB": 1.37}, "top_over_its_two_ends_eV": {"r²SCAN": [1.14, 1.14]}, "top_over_the_lowest_form_eV": {"r²SCAN": 1.26}}], "lowest_route_in_any_direction": {"hops_in_a_repeat": 5, "repeat_A": 2.53, "highest_hop": 1, "migration_barrier_eV": {"r²SCAN": 1.26, "PBEsol": 1.33, "RPBE": 1.22}}}, {"defect": "Ru as an interstitial, or on a site beside an interstitial Cu atom", "not_calculated": "The learned potential put this defect's forms, and any routes that it found, over 1 eV above another's."}], "at_the_boundary": [{"defect": "Ru on a site", "searched": {"PET-MAD": {"starts": 36, "forms": 20}, "r²SCAN": {"forms": 3}}, "forms": [{"form": "A", "Ru": {"height_A": 0.84, "neighbours_A": {"Cu": [2.63, 2.63, 2.63, 2.63, 2.63, 2.63, 2.63, 2.64, 2.65, 2.65, 2.65, 2.66]}, "next_atom_beyond_those_A": 3.51, "Voronoi_volume_A3": 13.3, "from_the_nearest_Cu_site_A": 0.02, "Bader_charge_e": -0.13, "moment_muB": 1.02}, "over_the_lowest_form_eV": {"r²SCAN": 0.0}}, {"form": "B", "Ru": {"height_A": 0.86, "neighbours_A": {"Cu": [2.62, 2.62, 2.62, 2.63, 2.63, 2.63, 2.63, 2.63, 2.65, 2.66, 2.66, 2.66]}, "next_atom_beyond_those_A": 3.51, "Voronoi_volume_A3": 13.3, "from_the_nearest_Cu_site_A": 0.01, "Bader_charge_e": -0.13, "moment_muB": 1.02}, "over_the_lowest_form_eV": {"r²SCAN": 0.01}}], "lowest_form_over_the_lowest_state_of_Ru_here_eV": {"r²SCAN": 0.0, "PBEsol": 0.0, "RPBE": 0.0}}, {"defect": "Ru in place of Cu, with one Cu vacancy", "searched": {"PET-MAD": {"starts": 292, "forms": 272, "paths": 214}, "r²SCAN": {"forms": 43, "paths": 29, "further_tops_looked_at": 17}}, "forms": [{"form": "A", "Ru": {"height_A": 0.81, "neighbours_A": {"Cu": [2.54, 2.54, 2.55, 2.56, 2.6, 2.62, 2.62, 2.62, 2.63, 2.65, 2.7, 2.87]}, "next_atom_beyond_those_A": 3.58, "Voronoi_volume_A3": 12.9, "from_the_nearest_Cu_site_A": 0.37, "Bader_charge_e": -0.18, "moment_muB": 0.0}, "emptiest_Cu_site_before_it_was_emptied": {"height_A": 1.08, "neighbours_A": {"Cu": [2.35, 2.47, 2.47, 2.47, 2.51, 2.51, 2.52, 2.54, 2.61, 2.61]}, "next_atom_beyond_those_A": 3.16, "Voronoi_volume_A3": 12.2}, "nearest_atom_to_that_site_now_A": 1.36, "Ru_to_that_A": 2.0, "host_atoms_well_off_their_sites": 1, "over_the_lowest_form_eV": {"r²SCAN": 0.0}}, {"form": "B", "Ru": {"height_A": 0.83, "neighbours_A": {"Cu": [2.54, 2.54, 2.55, 2.56, 2.6, 2.61, 2.62, 2.62, 2.63, 2.66, 2.71, 2.87]}, "next_atom_beyond_those_A": 3.58, "Voronoi_volume_A3": 12.9, "from_the_nearest_Cu_site_A": 0.33, "Bader_charge_e": -0.18, "moment_muB": 0.0}, "emptiest_Cu_site_before_it_was_emptied": {"height_A": 1.08, "neighbours_A": {"Cu": [2.35, 2.47, 2.47, 2.47, 2.51, 2.51, 2.52, 2.54, 2.61, 2.61]}, "next_atom_beyond_those_A": 3.16, "Voronoi_volume_A3": 12.2}, "nearest_atom_to_that_site_now_A": 1.34, "Ru_to_that_A": 2.03, "host_atoms_well_off_their_sites": 1, "over_the_lowest_form_eV": {"r²SCAN": 0.02}}, {"form": "C", "Ru": {"height_A": 0.87, "neighbours_A": {"Cu": [2.55, 2.59, 2.59, 2.59, 2.6, 2.62, 2.64, 2.69, 2.69, 2.7, 2.71, 2.92]}, "next_atom_beyond_those_A": 3.4, "Voronoi_volume_A3": 13.6, "from_the_nearest_Cu_site_A": 0.03, "Bader_charge_e": -0.17, "moment_muB": 0.81}, "emptiest_Cu_site_before_it_was_emptied": {"height_A": 1.08, "neighbours_A": {"Cu": [2.35, 2.47, 2.47, 2.47, 2.5, 2.51, 2.52, 2.53, 2.6, 2.61]}, "next_atom_beyond_those_A": 3.19, "Voronoi_volume_A3": 12.2}, "nearest_atom_to_that_site_now_A": 1.4, "Ru_to_that_A": 3.51, "host_atoms_well_off_their_sites": 2, "over_the_lowest_form_eV": {"r²SCAN": 0.08}}, {"form": "D", "Ru": {"height_A": 0.91, "neighbours_A": {"Cu": [2.45, 2.49, 2.56, 2.57, 2.58, 2.62, 2.68, 2.69, 2.72, 2.76, 2.88, 2.89, 3.16]}, "next_atom_beyond_those_A": 3.71, "Voronoi_volume_A3": 13.3, "from_the_nearest_Cu_site_A": 0.39, "Bader_charge_e": -0.19, "moment_muB": 0.48}, "emptiest_Cu_site_before_it_was_emptied": {"height_A": 1.08, "neighbours_A": {"Cu": [2.35, 2.47, 2.47, 2.47, 2.5, 2.51, 2.52, 2.53, 2.61, 2.61]}, "next_atom_beyond_those_A": 3.19, "Voronoi_volume_A3": 12.2}, "nearest_atom_to_that_site_now_A": 1.44, "Ru_to_that_A": 3.37, "host_atoms_well_off_their_sites": 1, "over_the_lowest_form_eV": {"r²SCAN": 0.14}}, {"form": "E", "Ru": {"height_A": 0.91, "neighbours_A": {"Cu": [2.45, 2.49, 2.56, 2.57, 2.58, 2.62, 2.67, 2.7, 2.72, 2.77, 2.87, 2.89, 3.16]}, "next_atom_beyond_those_A": 3.71, "Voronoi_volume_A3": 13.3, "from_the_nearest_Cu_site_A": 0.42, "Bader_charge_e": -0.18, "moment_muB": 0.56}, "emptiest_Cu_site_before_it_was_emptied": {"height_A": 1.08, "neighbours_A": {"Cu": [2.35, 2.47, 2.47, 2.47, 2.51, 2.51, 2.52, 2.54, 2.61, 2.61]}, "next_atom_beyond_those_A": 3.16, "Voronoi_volume_A3": 12.2}, "nearest_atom_to_that_site_now_A": 1.45, "Ru_to_that_A": 3.37, "host_atoms_well_off_their_sites": 1, "over_the_lowest_form_eV": {"r²SCAN": 0.17}}, {"form": "F", "Ru": {"height_A": 0.91, "neighbours_A": {"Cu": [2.44, 2.49, 2.56, 2.57, 2.58, 2.61, 2.67, 2.7, 2.72, 2.77, 2.88, 2.89, 3.17]}, "next_atom_beyond_those_A": 3.71, "Voronoi_volume_A3": 13.3, "from_the_nearest_Cu_site_A": 0.41, "Bader_charge_e": -0.18, "moment_muB": 0.54}, "emptiest_Cu_site_before_it_was_emptied": {"height_A": 1.07, "neighbours_A": {"Cu": [2.35, 2.47, 2.47, 2.47, 2.51, 2.51, 2.52, 2.54, 2.6, 2.61]}, "next_atom_beyond_those_A": 3.17, "Voronoi_volume_A3": 12.2}, "nearest_atom_to_that_site_now_A": 1.44, "Ru_to_that_A": 3.36, "host_atoms_well_off_their_sites": 1, "over_the_lowest_form_eV": {"r²SCAN": 0.18}}, {"form": "G", "Ru": {"height_A": 0.88, "neighbours_A": {"Cu": [2.43, 2.5, 2.56, 2.58, 2.6, 2.61, 2.66, 2.68, 2.74, 2.76]}, "next_atom_beyond_those_A": 3.07, "Voronoi_volume_A3": 13.7, "from_the_nearest_Cu_site_A": 0.67, "Bader_charge_e": -0.15, "moment_muB": 0.95}, "emptiest_Cu_site_before_it_was_emptied": {"height_A": 1.08, "neighbours_A": {"Cu": [2.35, 2.47, 2.47, 2.47, 2.5, 2.51, 2.52, 2.53, 2.61, 2.61]}, "next_atom_beyond_those_A": 3.19, "Voronoi_volume_A3": 12.2}, "nearest_atom_to_that_site_now_A": 1.29, "Ru_to_that_A": 2.22, "host_atoms_well_off_their_sites": 4, "over_the_lowest_form_eV": {"r²SCAN": 0.19}}, {"form": "H", "Ru": {"height_A": 0.96, "neighbours_A": {"Cu": [2.44, 2.51, 2.51, 2.55, 2.58, 2.58, 2.63, 2.68, 2.78, 2.82, 2.98]}, "next_atom_beyond_those_A": 3.12, "Voronoi_volume_A3": 13.7, "from_the_nearest_Cu_site_A": 0.25, "Bader_charge_e": -0.17, "moment_muB": 0.64}, "emptiest_Cu_site_before_it_was_emptied": {"height_A": 1.08, "neighbours_A": {"Cu": [2.35, 2.47, 2.47, 2.47, 2.5, 2.51, 2.52, 2.53, 2.61, 2.61]}, "next_atom_beyond_those_A": 3.19, "Voronoi_volume_A3": 12.2}, "nearest_atom_to_that_site_now_A": 1.5, "Ru_to_that_A": 3.34, "host_atoms_well_off_their_sites": 2, "over_the_lowest_form_eV": {"r²SCAN": 0.22}}, {"form": "I", "Ru": {"height_A": 1.03, "neighbours_A": {"Cu": [2.42, 2.52, 2.52, 2.54, 2.54, 2.55, 2.55, 2.58, 2.62, 2.63, 2.65]}, "next_atom_beyond_those_A": 3.42, "Voronoi_volume_A3": 12.3, "from_the_nearest_Cu_site_A": 0.11, "Bader_charge_e": -0.25, "moment_muB": 0.0}, "emptiest_Cu_site_before_it_was_emptied": {"height_A": 1.08, "neighbours_A": {"Cu": [2.35, 2.47, 2.47, 2.47, 2.51, 2.51, 2.52, 2.54, 2.61, 2.61]}, "next_atom_beyond_those_A": 3.16, "Voronoi_volume_A3": 12.2}, "nearest_atom_to_that_site_now_A": 1.43, "Ru_to_that_A": 3.51, "host_atoms_well_off_their_sites": 1, "over_the_lowest_form_eV": {"r²SCAN": 0.24}}, {"form": "J", "Ru": {"height_A": 1.0, "neighbours_A": {"Cu": [2.42, 2.47, 2.54, 2.55, 2.6, 2.63, 2.63, 2.68, 2.7, 2.71, 2.87]}, "next_atom_beyond_those_A": 3.22, "Voronoi_volume_A3": 13.2, "from_the_nearest_Cu_site_A": 0.22, "Bader_charge_e": -0.2, "moment_muB": 0.32}, "emptiest_Cu_site_before_it_was_emptied": {"height_A": 1.07, "neighbours_A": {"Cu": [2.35, 2.47, 2.47, 2.47, 2.51, 2.51, 2.52, 2.54, 2.6, 2.61]}, "next_atom_beyond_those_A": 3.17, "Voronoi_volume_A3": 12.2}, "nearest_atom_to_that_site_now_A": 1.34, "Ru_to_that_A": 2.38, "host_atoms_well_off_their_sites": 1, "over_the_lowest_form_eV": {"r²SCAN": 0.24}}], "lowest_form_over_the_lowest_state_of_Ru_here_eV": {"r²SCAN": 0.61, "PBEsol": 0.64, "RPBE": 0.47}, "main_hops": [{"hop": 1, "between_forms": ["E", "F"], "atoms_that_move_A": [["Ru", 2.32], ["Cu", 2.16], ["Cu", 2.11]], "Ru_at_the_top": {"height_A": 0.82, "neighbours_A": {"Cu": [2.45, 2.46, 2.5, 2.54, 2.54, 2.62, 2.63, 2.64, 2.75, 2.8]}, "next_atom_beyond_those_A": 3.17, "Voronoi_volume_A3": 13.7, "Bader_charge_e": -0.18, "moment_muB": 0.68}, "top_over_its_two_ends_eV": {"r²SCAN": [0.21, 0.2]}, "top_over_the_lowest_form_eV": {"r²SCAN": 0.38}}, {"hop": 2, "between_forms": ["H", "E"], "atoms_that_move_A": [["Ru", 2.15], ["Cu", 1.95], ["Cu", 1.58]], "Ru_at_the_top": {"height_A": 0.81, "neighbours_A": {"Cu": [2.45, 2.46, 2.5, 2.52, 2.53, 2.62, 2.63, 2.64, 2.73, 2.78]}, "next_atom_beyond_those_A": 3.2, "Voronoi_volume_A3": 13.7, "Bader_charge_e": -0.19, "moment_muB": 0.53}, "top_over_its_two_ends_eV": {"r²SCAN": [0.17, 0.21]}, "top_over_the_lowest_form_eV": {"r²SCAN": 0.38}}, {"hop": 3, "between_forms": ["one that isn't listed", "J"], "atoms_that_move_A": [["Cu", 2.03], ["Cu", 1.24], ["Cu", 1.16], ["Cu", 0.83]], "Cu_at_the_top": {"height_A": 0.07, "neighbours_A": {"Cu": [2.5, 2.51, 2.52, 2.54, 2.54, 2.62, 2.65, 2.68]}, "next_atom_beyond_those_A": 3.04, "Voronoi_volume_A3": 14.3, "Bader_charge_e": 0.08, "moment_muB": 0.0}, "top_over_the_lowest_form_eV": {"r²SCAN": 0.44}}, {"hop": 4, "between_forms": ["B", "one that isn't listed"], "atoms_that_move_A": [["Cu", 2.02], ["Cu", 1.23], ["Cu", 1.15], ["Cu", 0.82]], "Cu_at_the_top": {"height_A": 0.06, "neighbours_A": {"Cu": [2.5, 2.51, 2.52, 2.54, 2.54, 2.61, 2.65, 2.68]}, "next_atom_beyond_those_A": 3.04, "Voronoi_volume_A3": 14.3, "Bader_charge_e": 0.09, "moment_muB": 0.0}, "top_over_the_lowest_form_eV": {"r²SCAN": 0.44}}, {"hop": 5, "between_forms": ["one that isn't listed", "one that isn't listed"], "atoms_that_move_A": [["Cu", 1.79], ["Cu", 1.15], ["Cu", 1.03]], "Cu_at_the_top": {"height_A": 0.1, "neighbours_A": {"Cu": [2.5, 2.5, 2.55, 2.57, 2.61, 2.61, 2.66], "Ru": [2.57]}, "next_atom_beyond_those_A": 3.14, "Voronoi_volume_A3": 14.4, "Bader_charge_e": 0.07, "moment_muB": 0.01}, "top_over_the_lowest_form_eV": {"r²SCAN": 0.45}}, {"hop": 6, "between_forms": ["J", "I"], "atoms_that_move_A": [["Cu", 1.78], ["Cu", 1.15], ["Cu", 1.03]], "Cu_at_the_top": {"height_A": 0.08, "neighbours_A": {"Cu": [2.5, 2.51, 2.56, 2.58, 2.61, 2.62, 2.66], "Ru": [2.57]}, "next_atom_beyond_those_A": 3.15, "Voronoi_volume_A3": 14.4, "Bader_charge_e": 0.07, "moment_muB": 0.01}, "top_over_its_two_ends_eV": {"r²SCAN": [0.23, 0.23]}, "top_over_the_lowest_form_eV": {"r²SCAN": 0.47}}, {"hop": 7, "between_forms": ["G", "D"], "atoms_that_move_A": [["Cu", 1.76], ["Cu", 1.24], ["Cu", 1.15]], "Cu_at_the_top": {"height_A": 0.9, "neighbours_A": {"Cu": [2.32, 2.32, 2.42, 2.43, 2.54, 2.57, 2.67]}, "next_atom_beyond_those_A": 2.95, "Voronoi_volume_A3": 13.2, "Bader_charge_e": 0.02, "moment_muB": -0.0}, "top_over_its_two_ends_eV": {"r²SCAN": [0.29, 0.33]}, "top_over_the_lowest_form_eV": {"r²SCAN": 0.48}}, {"hop": 8, "between_forms": ["one that isn't listed", "one that isn't listed"], "atoms_that_move_A": [["Cu", 1.78], ["Cu", 1.24], ["Cu", 1.15]], "Cu_at_the_top": {"height_A": 0.87, "neighbours_A": {"Cu": [2.32, 2.32, 2.42, 2.43, 2.55, 2.58, 2.65]}, "next_atom_beyond_those_A": 2.98, "Voronoi_volume_A3": 13.2, "Bader_charge_e": 0.02, "moment_muB": -0.0}, "top_over_the_lowest_form_eV": {"r²SCAN": 0.48}}], "lowest_route_along_[310]": {"hops_in_a_repeat": 19, "repeat_A": {"[310]": 5.65, "[-130]": 0.0}, "highest_hop": 8, "migration_barrier_eV": {"r²SCAN": 0.48, "PBEsol": 0.47, "RPBE": 0.44}}, "lowest_route_along_[-130]": {"hops_in_a_repeat": 18, "repeat_A": {"[310]": 0.0, "[-130]": 5.65}, "highest_hop": 8, "migration_barrier_eV": {"r²SCAN": 0.48, "PBEsol": 0.47, "RPBE": 0.44}}}, {"defect": "Ru as an interstitial, or on a site beside an interstitial Cu atom", "searched": {"PET-MAD": {"starts": 258, "forms": 185, "paths": 1336}, "r²SCAN": {"forms": 30, "paths": 16, "further_tops_looked_at": 19}}, "forms": [{"form": "A", "Ru": {"height_A": 0.89, "neighbours_A": {"Cu": [2.63, 2.63, 2.63, 2.63, 2.63, 2.64, 2.64, 2.64, 2.66, 2.66, 2.67, 2.67]}, "next_atom_beyond_those_A": 3.46, "Voronoi_volume_A3": 13.5, "from_the_nearest_Cu_site_A": 0.03, "Bader_charge_e": -0.15, "moment_muB": 0.69}, "Cu_atom_farthest_off_a_site": {"height_A": 0.88, "neighbours_A": {"Cu": [2.28, 2.32, 2.32, 2.41, 2.42, 2.49, 2.5, 2.6, 2.6]}, "next_atom_beyond_those_A": 3.03, "Voronoi_volume_A3": 11.5, "from_the_nearest_Cu_site_A": 1.15}, "Ru_to_that_A": 4.51, "host_atoms_well_off_their_sites": 6, "over_the_lowest_form_eV": {"r²SCAN": 0.0}}, {"form": "B", "Ru": {"height_A": 2.61, "neighbours_A": {"Cu": [2.55, 2.56, 2.58, 2.62, 2.66, 2.66, 2.66, 2.68, 2.69, 2.72, 2.75, 2.75, 2.77]}, "next_atom_beyond_those_A": 3.3, "Voronoi_volume_A3": 13.1, "from_the_nearest_Cu_site_A": 0.27, "Bader_charge_e": -0.16, "moment_muB": 0.06}, "Cu_atom_farthest_off_a_site": {"height_A": 0.61, "neighbours_A": {"Cu": [2.25, 2.29, 2.34, 2.39, 2.41, 2.45, 2.47, 2.53, 2.75], "Ru": [2.77]}, "next_atom_beyond_those_A": 2.98, "Voronoi_volume_A3": 11.2, "from_the_nearest_Cu_site_A": 1.38}, "Ru_to_that_A": 2.77, "host_atoms_well_off_their_sites": 3, "over_the_lowest_form_eV": {"r²SCAN": 0.05}}, {"form": "C", "Ru": {"height_A": 0.89, "neighbours_A": {"Cu": [2.33, 2.41, 2.41, 2.44, 2.44, 2.62, 2.62, 2.72, 2.72, 2.85, 2.85]}, "next_atom_beyond_those_A": 3.13, "Voronoi_volume_A3": 12.3, "from_the_nearest_Cu_site_A": 0.85, "Bader_charge_e": -0.18, "moment_muB": -0.0}, "Cu_atom_farthest_off_a_site": {"height_A": 0.89, "neighbours_A": {"Cu": [2.3, 2.3, 2.33, 2.33, 2.39, 2.39, 2.66, 2.67], "Ru": [2.33]}, "next_atom_beyond_those_A": 3.22, "Voronoi_volume_A3": 11.2, "from_the_nearest_Cu_site_A": 1.44}, "Ru_to_that_A": 2.33, "host_atoms_well_off_their_sites": 5, "over_the_lowest_form_eV": {"r²SCAN": 0.56}}, {"form": "D", "Ru": {"height_A": 1.07, "neighbours_A": {"Cu": [2.34, 2.39, 2.41, 2.44, 2.46, 2.46, 2.68, 2.7, 2.8, 2.87]}, "next_atom_beyond_those_A": 2.96, "Voronoi_volume_A3": 12.3, "from_the_nearest_Cu_site_A": 0.72, "Bader_charge_e": -0.23, "moment_muB": 0.0}, "Cu_atom_farthest_off_a_site": {"height_A": 0.59, "neighbours_A": {"Cu": [2.25, 2.32, 2.33, 2.39, 2.43, 2.48, 2.51, 2.82, 2.89, 2.97], "Ru": [2.34]}, "next_atom_beyond_those_A": 3.52, "Voronoi_volume_A3": 11.2, "from_the_nearest_Cu_site_A": 1.38}, "Ru_to_that_A": 2.34, "host_atoms_well_off_their_sites": 2, "over_the_lowest_form_eV": {"r²SCAN": 0.65}}], "lowest_form_over_the_lowest_state_of_Ru_here_eV": {"r²SCAN": 0.67, "PBEsol": 0.67, "RPBE": 0.56}, "main_hops": [{"hop": 1, "between_forms": ["one that isn't listed", "one that isn't listed"], "atoms_that_move_A": [["Cu", 1.52], ["Cu", 1.42], ["Cu", 1.4], ["Ru", 0.92]], "Ru_at_the_top": {"height_A": 0.88, "neighbours_A": {"Cu": [2.5, 2.54, 2.56, 2.57, 2.58, 2.6, 2.62, 2.64, 2.69, 2.72, 2.77, 2.9, 3.0]}, "next_atom_beyond_those_A": 3.56, "Voronoi_volume_A3": 13.1, "Bader_charge_e": -0.18, "moment_muB": 0.42}, "top_over_the_lowest_form_eV": {"r²SCAN": 0.72}}, {"hop": 2, "between_forms": ["one that isn't listed", "D"], "atoms_that_move_A": [["Cu", 1.64], ["Ru", 1.52], ["Cu", 1.34]], "Ru_at_the_top": {"height_A": 0.87, "neighbours_A": {"Cu": [2.33, 2.35, 2.42, 2.43, 2.43, 2.64, 2.65, 2.66, 2.73, 2.76]}, "next_atom_beyond_those_A": 3.14, "Voronoi_volume_A3": 12.5, "Bader_charge_e": -0.22, "moment_muB": 0.0}, "top_over_the_lowest_form_eV": {"r²SCAN": 0.73}}, {"hop": 3, "between_forms": ["one that isn't listed", "one that isn't listed"], "atoms_that_move_A": [["Ru", 1.23], ["Cu", 1.01], ["Cu", 0.91]], "Ru_at_the_top": {"height_A": 0.92, "neighbours_A": {"Cu": [2.37, 2.38, 2.43, 2.44, 2.51, 2.52, 2.62, 2.65, 2.8, 2.87]}, "next_atom_beyond_those_A": 3.2, "Voronoi_volume_A3": 12.5, "Bader_charge_e": -0.16, "moment_muB": 0.84}, "top_over_the_lowest_form_eV": {"r²SCAN": 0.78}}, {"hop": 4, "between_forms": ["C", "D"], "atoms_that_move_A": [["Ru", 1.23], ["Cu", 0.97], ["Cu", 0.93]], "Ru_at_the_top": {"height_A": 0.93, "neighbours_A": {"Cu": [2.37, 2.38, 2.43, 2.43, 2.5, 2.52, 2.63, 2.66, 2.81, 2.9]}, "next_atom_beyond_those_A": 3.19, "Voronoi_volume_A3": 12.5, "Bader_charge_e": -0.16, "moment_muB": 0.83}, "top_over_its_two_ends_eV": {"r²SCAN": [0.24, 0.14]}, "top_over_the_lowest_form_eV": {"r²SCAN": 0.8}}], "lowest_route_along_[310]": {"hops_in_a_repeat": 23, "repeat_A": {"[310]": 5.65, "[-130]": 5.65}, "highest_hop": 4, "migration_barrier_eV": {"r²SCAN": 0.8, "PBEsol": 0.84, "RPBE": 0.66}}, "lowest_route_along_[-130]": {"hops_in_a_repeat": 23, "repeat_A": {"[310]": 5.65, "[-130]": 5.65}, "highest_hop": 4, "migration_barrier_eV": {"r²SCAN": 0.8, "PBEsol": 0.84, "RPBE": 0.66}}}], "result": {"in the perfect crystal": {"carried_in_r²SCAN_by": "Ru in place of Cu, with one Cu vacancy", "activation_energy_eV": {"r²SCAN": 2.39, "PBEsol": 2.56, "RPBE": 2.2}}, "along [310]": {"carried_in_r²SCAN_by": "Ru in place of Cu, with one Cu vacancy", "activation_energy_eV": {"r²SCAN": 1.08, "PBEsol": 1.11, "RPBE": 0.92}}, "along [-130]": {"carried_in_r²SCAN_by": "Ru in place of Cu, with one Cu vacancy", "activation_energy_eV": {"r²SCAN": 1.08, "PBEsol": 1.11, "RPBE": 0.92}}, "segregation_energy_eV_negative_if_bound": {"r²SCAN": -0.09, "PBEsol": -0.05, "RPBE": 0.03}, "easiest_top_over_the_lowest_state_in_the_perfect_crystal_eV": {"r²SCAN": 0.99, "PBEsol": 1.05, "RPBE": 0.94}, "easiest_direction_less_the_perfect_crystal_eV": {"r²SCAN": -1.31, "PBEsol": -1.46, "RPBE": -1.29}, "agreement": "The methods agree on the sign. In r²SCAN, PBEsol and RPBE the activation energy is lower along the boundary. They span 0.17 eV, or 12% of the largest.", "with_the_segregation_energy_counted": {"about": "That difference plus the segregation energy is the change in the activation energy of the flux of Ru, while it's dilute and in equilibrium with the perfect crystal. A strongly bound one soon fills its sites, and then gains less.", "easiest_direction_less_the_perfect_crystal_eV": {"r²SCAN": -1.4, "PBEsol": -1.51, "RPBE": -1.26}, "agreement": "The methods agree on the sign. In r²SCAN, PBEsol and RPBE that flux has a lower activation energy along the boundary. They span 0.25 eV, or 17% of the largest."}, "log10_rates": {"about": "The common logarithm of (kT/h) exp(−E/kT), per second, with that activation energy as E. The prefactor is assumed, and entropies and correlation are left out, so it may be off by a few powers of ten.", "at_100_C": {"easiest direction": {"r²SCAN": -1.7, "PBEsol": -2.1, "RPBE": 0.5, "spread": 2.6}, "perfect crystal": {"r²SCAN": -19.4, "PBEsol": -21.7, "RPBE": -16.8, "spread": 4.9}}, "at_400_C": {"easiest direction": {"r²SCAN": 5.1, "PBEsol": 4.8, "RPBE": 6.3, "spread": 1.5}, "perfect crystal": {"r²SCAN": -4.7, "PBEsol": -6.0, "RPBE": -3.3, "spread": 2.7}}}}, "structures": {"of": "Ru in place of Cu, with one Cu vacancy, at the boundary, relaxed in r²SCAN", "cell_A": [[5.6536, 5.6536, 0.0], [-5.6536, 5.6536, 0.0], [-2.8221, -0.5261, 27.4167]], "boundary_at_z_A": 13.71, "symbols": "Cu Cu Cu Cu Cu Cu Cu Cu Cu Cu Cu Cu Cu Cu Cu Cu Cu Cu Cu Cu Cu Cu Cu Cu Cu Cu Cu Cu Cu Cu Cu Cu Cu Cu Cu Cu Cu Cu Cu Cu Cu Cu Cu Cu Cu Cu Cu Cu Cu Cu Cu Cu Cu Cu Cu Cu Cu Cu Cu Cu Cu Cu Cu Cu Cu Cu Cu Cu Cu Cu Cu Cu Cu Cu Cu Cu Cu Cu Cu Cu Cu Cu Cu Cu Cu Cu Cu Cu Cu Cu Cu Cu Cu Cu Cu Cu Cu Cu Cu Cu Cu Cu Cu Cu Cu Cu Cu Cu Cu Cu Cu Cu Cu Cu Cu Cu Cu Cu Cu Cu Cu Cu Cu Cu Cu Cu Cu Cu Cu Cu Cu Cu Cu Cu Cu Cu Cu Cu Cu Cu Cu Cu Cu Cu Cu Cu Cu Cu Ru", "lowest_form_A": [[1.96, 0.35, 0.18], [5.44, 4.82, 0.18], [0.78, 2.52, 0.18], [4.26, 1.34, 0.19], [-1.39, 2.63, 25.44], [-0.22, 4.8, 25.44], [0.78, 1.45, 25.44], [1.96, 3.62, 25.45], [-2.54, 0.31, 25.66], [0.28, 3.14, 27.38], [1.96, 6.0, 0.18], [5.44, 10.48, 0.18], [0.78, 8.18, 0.18], [4.26, 7.0, 0.19], [-1.39, 8.29, 25.44], [-0.22, 10.46, 25.44], [0.78, 7.11, 25.44], [1.96, 9.28, 25.45], [-2.54, 5.96, 25.66], [0.28, 8.8, 27.38], [1.45, 4.21, 1.92], [2.57, 1.98, 1.93], [3.68, 5.32, 1.92], [4.8, 3.1, 1.93], [0.3, 0.82, 1.99], [-0.26, 4.75, 3.74], [4.26, 1.37, 3.74], [0.88, 2.51, 3.74], [2.01, 0.24, 3.74], [3.14, 3.63, 3.75], [0.32, 0.78, 5.53], [2.58, 1.91, 5.54], [4.84, 3.04, 5.54], [1.45, 4.18, 5.54], [3.72, 5.31, 5.54], [4.29, 1.33, 7.33], [2.03, 0.2, 7.34], [0.9, 2.46, 7.33], [3.16, 3.59, 7.33], [-0.23, 4.72, 7.34], [2.61, 1.88, 9.12], [3.73, 5.27, 9.13], [1.49, 4.14, 9.13], [-0.78, 3.0, 9.13], [0.34, 0.76, 9.13], [-0.19, 4.67, 10.92], [3.2, 3.54, 10.95], [0.95, 2.44, 10.94], [2.06, 0.16, 10.89], [4.31, 1.28, 10.92], [-0.72, 2.99, 12.69], [0.36, 0.72, 12.71], [3.85, 5.21, 12.69], [2.66, 1.78, 12.69], [-0.29, 4.81, 14.63], [0.98, 2.16, 14.56], [3.0, 0.53, 14.77], [-1.52, 2.52, 14.82], [1.35, -0.13, 16.48], [0.2, 3.22, 16.57], [-0.87, 0.91, 16.48], [3.62, 4.38, 16.6], [2.48, 2.13, 16.57], [3.06, 0.38, 18.3], [0.79, 1.5, 18.32], [1.91, 3.78, 18.34], [-1.47, 2.62, 18.3], [-0.34, 4.91, 18.33], [2.5, 2.05, 20.11], [-2.02, 4.32, 20.1], [1.38, -0.21, 20.1], [-0.89, 0.93, 20.11], [0.24, 3.18, 20.12], [3.08, 0.34, 21.89], [1.96, 3.74, 21.9], [0.82, 1.46, 21.9], [-1.45, 2.6, 21.9], [-0.31, 4.87, 21.9], [0.27, 3.15, 23.64], [-0.88, 0.88, 23.7], [-2.0, 4.3, 23.71], [1.42, -0.23, 23.7], [2.54, 2.0, 23.7], [1.45, 9.86, 1.92], [2.56, 7.63, 1.93], [3.68, 10.98, 1.93], [4.8, 8.75, 1.93], [0.3, 6.48, 1.99], [-0.26, 10.41, 3.74], [4.26, 7.02, 3.74], [0.88, 8.16, 3.74], [2.01, 5.89, 3.74], [3.14, 9.29, 3.75], [0.32, 6.44, 5.53], [2.58, 7.57, 5.54], [4.84, 8.7, 5.54], [1.45, 9.83, 5.54], [3.72, 10.96, 5.54], [4.29, 6.98, 7.33], [2.03, 5.85, 7.33], [0.9, 8.11, 7.33], [3.16, 9.24, 7.33], [-0.23, 10.38, 7.34], [2.6, 7.52, 9.13], [3.74, 10.91, 9.13], [1.48, 9.78, 9.12], [-0.78, 8.65, 9.12], [0.35, 6.39, 9.14], [-0.22, 10.34, 10.88], [3.17, 9.18, 10.93], [0.92, 8.06, 10.94], [2.07, 5.82, 10.97], [4.3, 6.96, 10.95], [1.42, 9.83, 12.62], [-0.68, 8.59, 12.79], [0.3, 6.31, 12.67], [3.72, 10.8, 12.72], [2.57, 7.56, 12.88], [-0.3, 10.49, 14.62], [0.76, 7.28, 14.75], [2.02, 9.44, 14.82], [2.89, 5.88, 14.75], [-2.33, 8.9, 14.54], [1.29, 5.44, 16.52], [0.19, 8.9, 16.5], [-0.91, 6.64, 16.47], [3.66, 10.04, 16.51], [2.47, 7.68, 16.55], [3.05, 6.03, 18.33], [0.78, 7.16, 18.3], [1.93, 9.43, 18.28], [-1.46, 8.29, 18.32], [-0.31, 10.56, 18.33], [2.5, 7.71, 20.09], [-2.01, 9.97, 20.11], [1.37, 5.46, 20.11], [-0.89, 6.58, 20.11], [0.25, 8.84, 20.11], [3.08, 6.0, 21.89], [1.96, 9.39, 21.9], [0.82, 7.12, 21.9], [-1.45, 8.26, 21.9], [-0.31, 10.52, 21.9], [0.27, 8.8, 23.64], [-0.89, 6.53, 23.7], [-2.0, 9.96, 23.7], [1.42, 5.42, 23.7], [2.54, 7.65, 23.7], [1.56, 4.12, 12.9]], "top_of_the_easiest_route_A": [[1.96, 0.35, 0.18], [5.44, 4.82, 0.18], [0.78, 2.52, 0.18], [4.26, 1.34, 0.19], [-1.39, 2.63, 25.44], [-0.22, 4.8, 25.44], [0.78, 1.45, 25.44], [1.96, 3.62, 25.45], [-2.54, 0.31, 25.66], [0.28, 3.14, 27.38], [1.96, 6.0, 0.18], [5.44, 10.48, 0.18], [0.78, 8.18, 0.18], [4.26, 7.0, 0.19], [-1.39, 8.29, 25.44], [-0.22, 10.46, 25.44], [0.78, 7.11, 25.44], [1.96, 9.28, 25.45], [-2.54, 5.96, 25.66], [0.28, 8.8, 27.38], [1.44, 4.19, 1.92], [2.55, 1.96, 1.93], [3.66, 5.31, 1.92], [4.78, 3.08, 1.93], [0.28, 0.81, 1.99], [-0.29, 4.72, 3.73], [4.23, 1.34, 3.73], [0.84, 2.48, 3.73], [1.98, 0.2, 3.73], [3.11, 3.6, 3.74], [0.28, 0.74, 5.52], [2.54, 1.87, 5.53], [4.8, 3.0, 5.53], [1.4, 4.13, 5.52], [3.67, 5.26, 5.53], [4.24, 1.28, 7.31], [1.98, 0.14, 7.31], [0.84, 2.4, 7.33], [3.1, 3.53, 7.32], [-0.29, 4.66, 7.32], [2.55, 1.81, 9.1], [3.64, 5.18, 9.11], [1.37, 4.06, 9.14], [-0.86, 2.9, 9.13], [0.29, 0.65, 9.12], [-0.39, 4.61, 10.89], [3.07, 3.49, 10.89], [0.86, 2.25, 10.92], [2.11, 0.06, 10.89], [4.21, 1.28, 10.96], [1.1, 4.0, 12.66], [-0.6, 1.96, 12.84], [2.62, 2.02, 12.84], [-0.23, 4.96, 14.69], [0.87, 1.71, 14.75], [2.1, 3.91, 14.78], [3.09, 0.47, 14.72], [-1.5, 2.84, 14.78], [1.41, -0.11, 16.51], [0.29, 3.32, 16.53], [-0.83, 1.07, 16.55], [3.69, 4.42, 16.58], [2.56, 2.15, 16.54], [3.11, 0.44, 18.33], [0.85, 1.57, 18.32], [1.98, 3.83, 18.33], [-1.41, 2.72, 18.33], [-0.28, 4.96, 18.33], [2.54, 2.1, 20.11], [-1.98, 4.37, 20.12], [1.41, -0.16, 20.12], [-0.85, 0.98, 20.11], [0.28, 3.23, 20.12], [3.11, 0.37, 21.9], [1.99, 3.77, 21.9], [0.85, 1.5, 21.91], [-1.42, 2.64, 21.91], [-0.28, 4.9, 21.91], [0.28, 3.17, 23.65], [-0.87, 0.89, 23.7], [-1.99, 4.32, 23.71], [1.44, -0.22, 23.71], [2.55, 2.01, 23.7], [1.44, 9.85, 1.92], [2.55, 7.62, 1.93], [3.66, 10.96, 1.92], [4.78, 8.73, 1.93], [0.28, 6.46, 1.99], [-0.29, 10.38, 3.73], [4.23, 6.99, 3.73], [0.84, 8.13, 3.73], [1.98, 5.86, 3.73], [3.11, 9.25, 3.74], [0.28, 6.39, 5.52], [2.54, 7.52, 5.53], [4.8, 8.65, 5.53], [1.41, 9.78, 5.53], [3.67, 10.91, 5.53], [4.23, 6.91, 7.32], [1.96, 5.78, 7.32], [0.84, 8.05, 7.32], [3.11, 9.17, 7.32], [-0.29, 10.31, 7.32], [2.52, 7.43, 9.1], [3.68, 10.84, 9.09], [1.43, 9.72, 9.11], [-0.85, 8.6, 9.13], [0.26, 6.33, 9.13], [-0.22, 10.29, 10.93], [3.1, 9.05, 10.91], [0.86, 8.0, 10.88], [1.91, 5.73, 11.0], [4.15, 6.77, 10.87], [1.03, 11.31, 12.96], [0.13, 8.93, 12.97], [0.13, 6.35, 12.68], [3.69, 10.4, 12.83], [2.48, 7.55, 12.82], [-0.35, 10.66, 14.81], [0.87, 7.28, 14.77], [1.94, 9.54, 14.6], [3.12, 6.22, 14.84], [-1.43, 8.36, 14.7], [1.41, 5.56, 16.54], [0.28, 8.94, 16.52], [-0.85, 6.67, 16.5], [3.66, 10.1, 16.53], [2.52, 7.86, 16.57], [3.11, 6.1, 18.32], [0.84, 7.22, 18.33], [1.97, 9.5, 18.34], [-1.41, 8.34, 18.33], [-0.27, 10.62, 18.32], [2.54, 7.76, 20.11], [-1.97, 10.02, 20.11], [1.41, 5.49, 20.11], [-0.85, 6.62, 20.12], [0.28, 8.89, 20.13], [3.11, 6.03, 21.89], [1.98, 9.42, 21.9], [0.85, 7.15, 21.91], [-1.42, 8.29, 21.91], [-0.28, 10.56, 21.91], [0.28, 8.82, 23.64], [-0.87, 6.55, 23.7], [-1.99, 9.98, 23.71], [1.44, 5.44, 23.71], [2.55, 7.66, 23.7], [3.71, 4.96, 12.81]]}, "notes_on_the_results": {"doubts": ["For Ru in place of Cu, with one Cu vacancy, at the boundary: at its highest point in either direction the two sides have sheared by 0.4 Å, which one defect couldn't do to a wide boundary, so that barrier may depend on the cell's width."]}, "run_times": ["search for forms and paths on the learned potential PET-MAD, 23 runs (107 to 151 atoms): 1 to 2,925 s each on 8 vCPUs (AMD EPYC, AMD EPYC 9755, Intel Xeon).", "search for forms and paths on the learned potential PET-MAD, 2 runs (149 to 151 atoms): 2,106 to 6,342 s each on 16 vCPUs (Intel Xeon 6975P-C, Intel Xeon Platinum 8259CL).", "force constants on the learned potential PET-MAD, from which DFT's optimiser starts, 66 runs (149 to 151 atoms): 45 to 223 s each on 8 vCPUs (AMD EPYC 9755, AMD EPYC 9845).", "r²SCAN relaxations of forms, paths and saddles in the DFT code, 73 runs (149 to 151 atoms): 18 to 276 s each on one H100.", "r²SCAN single point, with a search for lower electronic states, in the DFT code, 34 runs (107 to 151 atoms): 31 to 115 s each on one H100.", "PBEsol stresses of the perfect crystal, for its lattice, in the DFT code (1 atoms): 4 s on 16 vCPUs (AMD EPYC).", "PBEsol single point, with a search for lower electronic states, in the DFT code, 15 runs (107 to 151 atoms): 20 to 37 s each on one H100.", "RPBE stresses of the perfect crystal, for its lattice, in the DFT code (1 atoms): 5 s on 16 vCPUs (AMD EPYC).", "RPBE single point, with a search for lower electronic states, in the DFT code, 15 runs (107 to 151 atoms): 22 to 54 s each on one H100.", "r²SCAN single point, with a search for lower electronic states, in the DFT code (150 atoms): 59 s on one H200.", "PBEsol single point, with a search for lower electronic states, in the DFT code (150 atoms): 23 s on one H200.", "RPBE single point, with a search for lower electronic states, in the DFT code (150 atoms): 24 s on one H200.", "r²SCAN relaxations of forms, paths and saddles in the DFT code, 7 runs (107 to 108 atoms): 572 to 1,474 s each on 8 vCPUs (AMD EPYC 9755).", "r²SCAN single point, with a search for lower electronic states, in the DFT code (108 atoms): 371 s on 16 vCPUs (AMD EPYC).", "PBEsol single point, with a search for lower electronic states, in the DFT code (108 atoms): 311 s on 8 vCPUs (AMD EPYC).", "RPBE single point, with a search for lower electronic states, in the DFT code (108 atoms): 339 s on 8 vCPUs (AMD EPYC)."]}